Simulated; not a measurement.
{"formula": "CdGeO3", "space_group": "Pnma", "property": "refractive index and optical absorption", "method": {"name": "r²SCAN by independent particles, moved to HSE06's gap, without excitons, local fields, phonons or spin–orbit coupling", "program": "dft", "known_error": "In our tests on 54 crystals with direct gaps over 1.2 eV, it missed the refractive index measured below the gap by 3% on average, while Abbe numbers were about a quarter too high, and absorption near the edge was often only half the measured."}, "notes": ["The onsets share the error of HSE06's gap. In our tests on 31 oxides and halides of Zn, Cd, Ga, In, Ge, Sn or Sb, HSE06's gap was nearly always narrower than the measured one, by 0.55 eV on average.", "The remaining notes are on the crystal's structure and ground state.", "The gap of an oxide of Zn, Cd, In or tetravalent Sn in r²SCAN is often half the real one."], "caution": "The crystal's structure or ground state is in some doubt; see the notes after the results.", "values": {"refractive_index_at_long_wavelengths": 2.05, "electronic_permittivity": 4.18, "refractive_index_at_589_nm": 2.09, "birefringence_at_long_wavelengths": 0.008, "birefringence_at_589_nm": 0.007, "abbe_number": 32, "onset_of_direct_absorption_at_1_per_μm_eV": 3.93, "onset_above_band_gap_eV": 0.99, "onset_of_direct_absorption_at_10_per_μm_eV": 4.52, "direct_absorption_at_589_nm_per_μm": 0, "efficiency_of_an_ideal_solar_cell_0.5_μm_thick_by_direct_absorption_percent": 0.3}, "structure": {"cell": {"a": 5.279, "b": 7.445, "c": 5.225}, "sites": [["Cd", "4c", 0.0346, 0.25, 0.492], ["Ge", "4a", 0, 0, 0], ["O", "4c", 0.4746, 0.25, 0.5874], ["O", "8d", 0.2106, 0.5459, 0.7069]], "relaxed_in": "r²SCAN", "starting_structure": "a calculated one from the Materials Project"}, "ground_state": {"method": "r²SCAN", "program": "dft", "energy_above_hull_meV_per_atom": 82, "magnetic_order": "none"}, "notes_on_the_results": {"notes": ["Every transition is moved up by 1.02 eV, which makes the least direct gap 2.94 eV, as in HSE06. That is also its band gap.", "The transition across r²SCAN's least direct gap, at Γ, is forbidden or nearly so: its Kane energy 2|p|²/m is under 0.01 eV. The first transition at that point whose mean Kane energy is 1 eV or more lies 1.00 eV higher.", "Direct absorption that is under 1 per μm, but can still matter in a thick piece, begins at the least direct gap of 2.94 eV.", "Some polarisation reaches 1 per μm at 3.91 eV, and at 4.00 eV all of them do, a spread of 0.09 eV. By axis, it is first reached at 3.93 eV along a, 3.91 eV along b and 4.00 eV along c.", "Up to 10 eV, the mean ε₂, smoothed by 0.1 eV, has a peak of 3.2 at 8.1 eV.", "Sunlight (AM1.5G) offers 2.2 mA/cm² above the band gap of 2.94 eV, of which a film 500 nm thick on a mirror, with no reflection at its front, absorbs 0.1. With only the radiative loss of a perfect absorber with that gap, a film's efficiency would be 0.3%.", "The remaining notes are on the crystal's structure and ground state.", "Another structure of this formula, one from the Materials Project in space group I4_1/a, lies 77 meV per atom below the crystal."]}, "run_times": {"this_property": ["HSE06 single point with band energies (20 atoms, 54 k-points, bands at 6 k-points): 22 s on 16 vCPUs (AMD EPYC).", "r²SCAN single point with independent-particle optics (20 atoms, 90 k-points, 45-point k-mesh for the optics, 154 bands, k·p interpolation between the k-points): 75 s on 4 vCPUs (Intel Xeon).", "r²SCAN single point with independent-particle optics (20 atoms, 90 k-points, 1 k-point for the optics, 27 empty bands): 22 s on 4 vCPUs (Intel Xeon).", "Together these used 12 vCPU-minutes."]}}